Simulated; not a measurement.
{"material": "ZnO with Li on 4.17% of the cation sites and In on 4.17% of the cation sites, stress-free", "wanted": "its permittivity, stiffness and piezoelectric constants", "series": ["ZnO with 2 Li on cation sites and 2 X on cation sites, in a cell of 48 formula units, stress-free: the element X changes", "ZnO with n Li on cation sites and n In on cation sites, in a cell of 48 formula units, stress-free: the number n changes"], "method": "Plane-wave PAW DFT in our DFT code, at 0 K, in a neutral periodic cell of 48 formula units, Zn44Li2In2O48, with a smooth cutoff centred at 570 eV (510 in HSE06). Structures were searched with the learned potential PET-MAD, and relaxed on the forces of r²SCAN+rVV10. The cations are in one fixed quasi-random arrangement. The cell's a and c are relaxed, and it keeps its hexagonal shape. Values in r²SCAN, PBEsol, LDA and HSE06 are each relaxed again in that functional, on its own lattice. Gaps are between the last filled and the first empty level on four k-points that include Γ, after a search for lower electronic states. Optical permittivities and Born charges are by perturbation theory, on k-points that our DFT code refines. The ions' harmonic response, the stiffness and the Berry phases are by finite differences on a shifted 2×2×2 k-mesh, and in HSE06 on those four points.", "definitions": "Permittivities are relative and at fixed strain, stiffnesses are at fixed field, and piezoelectric constants are the proper ones. All are those of one domain, with no part from moving walls, hopping defects or a change of phase. Axis 3 is c, from a cation to the anion that it bonds along c, and the tensors are averaged about it. d33f = e33/C33 and e31f = e31 − e33·C13/C33 are a clamped film's, kt² = e33²/(e33² + ε₀·ε33·C33), and the sound speed is the longitudinal one at open circuit. The effective polar frequency is that at which one vibration with all the Born charges' strength would give the ions' part of the permittivity. The shifts are means along axis 3, for a field or a strain along it, and linearity is tested only there. Coordinations are Hoppe's effective ones.", "known_errors": ["Mean errors of r²SCAN+rVV10 against measurements at room temperature, with marks that were set beforehand: undoped wurtzites' stiffness, 5% on 15 values (mark 10%); undoped wurtzites' piezoelectric constants, 17% on 6 values (mark 20%); undoped wurtzites' static permittivity, 8% on 5 values (mark 15%); d33 in wurtzite alloys other than AlScN, 57% on 4 values (mark 30%), which misses; their gain in d33, 37% on 6 changes with doping (mark 50%); wurtzites' optical permittivity, 12% on 11 values (mark 10%) and 37% on 5 changes with doping (mark 50%), which misses.", "For ZnO and its alloys alone, the sizes were off by these amounts: static permittivity +12 to +18% (2 values); constants e +9 to +43% (3 values); constants d +71 to +122% (2 values); stiffness −19 to +14% (5 values); optical permittivity +13 to +20% (7 values).", "Most alloys' measured values are films' or resonators', and laboratories differ by up to about half, so that error may not all be the method's. Strained films, GaN's piezoelectric constants and hosts other than AlN, GaN and ZnO weren't checked against measurements.", "Against denser k-meshes, in three alloys, the semilocal permittivities, stiffnesses and e33 moved by 0.2% at most, and the shears' e by under 2%.", "In 8 polar cells VASP, along our DFT code's patterns of shifts, differed on average by 12.6% in the ions' part of ε33, 1.2% in e33 and 0.3% in C33.", "In 12 nitride alloys, the standard deviation between two or three quasi-random arrangements was 0 to 8% in e33, 1 to 12% in d33f and 0 to 5% in ε33."], "phases": {"wurtzite": {"static_permittivity_33": {"r²SCAN+rVV10": 9.8, "r²SCAN": 9.91, "PBEsol": 11.12, "LDA": 10.4, "HSE06": 9.31}, "static_permittivity_11": {"r²SCAN+rVV10": 8.86, "r²SCAN": 8.94, "PBEsol": 10.16, "LDA": 9.56, "HSE06": 8.25}, "optical_permittivity_33": {"r²SCAN+rVV10": 4.46, "r²SCAN": 4.4, "PBEsol": 5.33, "LDA": 5.15, "HSE06": 3.78}, "optical_permittivity_11": {"r²SCAN+rVV10": 4.4, "r²SCAN": 4.34, "PBEsol": 5.29, "LDA": 5.11, "HSE06": 3.72}, "e33_C_per_m2": {"r²SCAN+rVV10": 1.41, "r²SCAN": 1.34, "PBEsol": 1.31, "LDA": 1.39, "HSE06": 1.23}, "e31_C_per_m2": {"r²SCAN+rVV10": -0.69, "r²SCAN": -0.65, "PBEsol": -0.66, "LDA": -0.7, "HSE06": -0.58}, "e15_C_per_m2": {"r²SCAN+rVV10": -0.54, "r²SCAN": -0.5, "PBEsol": -0.5, "LDA": -0.54, "HSE06": -0.44}, "d33_pm_per_V": {"r²SCAN+rVV10": 14.7, "r²SCAN": 13.4, "PBEsol": 13.4, "LDA": 13.4, "HSE06": 11.3}, "d31_pm_per_V": {"r²SCAN+rVV10": -7.2, "r²SCAN": -6.5, "PBEsol": -6.6, "LDA": -6.7, "HSE06": -5.4}, "d15_pm_per_V": {"r²SCAN+rVV10": -15.1, "r²SCAN": -13.6, "PBEsol": -14.4, "LDA": -14.9, "HSE06": -10.5}, "d33f_pm_per_V": {"r²SCAN+rVV10": 6.94, "r²SCAN": 6.62, "PBEsol": 6.61, "LDA": 6.37, "HSE06": 6.09}, "e31f_C_per_m2": {"r²SCAN+rVV10": -1.46, "r²SCAN": -1.35, "PBEsol": -1.33, "LDA": -1.44, "HSE06": -1.18}, "thickness_coupling_kt2_percent": {"r²SCAN+rVV10": 10.2, "r²SCAN": 9.2, "PBEsol": 8.1, "LDA": 8.8, "HSE06": 8.3}, "C33_GPa": {"r²SCAN+rVV10": 203, "r²SCAN": 202, "PBEsol": 199, "LDA": 218, "HSE06": 201}, "C11_GPa": {"r²SCAN+rVV10": 199, "r²SCAN": 198, "PBEsol": 191, "LDA": 208, "HSE06": 201}, "C12_GPa": {"r²SCAN+rVV10": 125, "r²SCAN": 120, "PBEsol": 116, "LDA": 129, "HSE06": 113}, "C13_GPa": {"r²SCAN+rVV10": 111, "r²SCAN": 106, "PBEsol": 102, "LDA": 115, "HSE06": 98}, "C44_GPa": {"r²SCAN+rVV10": 35, "r²SCAN": 37, "PBEsol": 35, "LDA": 36, "HSE06": 42}, "sound_speed_along_c_km_per_s": {"r²SCAN+rVV10": 6.3, "r²SCAN": 6.28, "PBEsol": 6.17, "LDA": 6.37, "HSE06": 6.26}, "gap_eV": {"r²SCAN+rVV10": 1.1, "r²SCAN": 1.15, "PBEsol": 0.64, "LDA": 0.71, "HSE06": 2.39}, "lattice_constants_A": {"r²SCAN+rVV10": [3.237, 5.196], "r²SCAN": [3.247, 5.213], "PBEsol": [3.24, 5.215], "LDA": [3.198, 5.154], "HSE06": [3.26, 5.223]}, "what_explains_them_in_r²SCAN+rVV10": {"c_over_a": 1.605, "mean_u": 0.3807, "least_and_most_buckling_of_a_column_A": [0.55, 0.64], "volume_per_cation_site_A3": 23.57, "density_g_per_cm3": 5.707, "by_element": {"Zn": {"coordination": 4.0, "bond_A": 1.966, "bader_charge_e": 1.29, "born_charge_11_33_e": [2.09, 2.13], "shift_against_O_pm_per_MV_per_cm": 0.32, "shift_against_O_pm_per_percent_of_strain": 1.39}, "Li": {"coordination": 4.0, "bond_A": 1.968, "bader_charge_e": 0.89, "born_charge_11_33_e": [1.04, 1.07], "shift_against_O_pm_per_MV_per_cm": 0.25, "shift_against_O_pm_per_percent_of_strain": 0.92}, "In": {"coordination": 4.0, "bond_A": 2.058, "bader_charge_e": 1.83, "born_charge_11_33_e": [2.9, 3.01], "shift_against_O_pm_per_MV_per_cm": 0.5, "shift_against_O_pm_per_percent_of_strain": 2.16}, "O": {"coordination": 4.0, "bond_A": 1.971, "bader_charge_e": -1.29, "born_charge_11_33_e": [-2.08, -2.12]}}, "effective_polar_frequency_11_33_per_cm": [399, 373], "ions'_part_of_the_permittivity_33": {"linear": 5.34, "between fields of ±1 MV/cm": 5.34}, "with_the_ions_clamped": {"e33_C_per_m2": -0.64, "C33_GPa": 305}, "ions'_part_of_e33_C_per_m2": {"linear": 2.06, "between strains of ±0.5%": 2.06}}}}, "changes": {"from": "ZnO, stress-free", "the wurtzite phase's static permittivity along c": {"r²SCAN+rVV10": 0.28, "r²SCAN": 0.26, "PBEsol": 0.26, "LDA": 0.29, "HSE06": 0.27, "methods_agree_on_the_sign": "yes"}, "the wurtzite phase's e33, in C/m²": {"r²SCAN+rVV10": 0.08, "r²SCAN": 0.08, "PBEsol": 0.06, "LDA": 0.07, "HSE06": 0.07, "methods_agree_on_the_sign": "yes"}, "the wurtzite phase's d33 with its plane clamped, in pm/V": {"r²SCAN+rVV10": 0.99, "r²SCAN": 0.91, "PBEsol": 0.86, "LDA": 0.86, "HSE06": 0.79, "methods_agree_on_the_sign": "yes"}, "the wurtzite phase's thickness coupling kt², in %": {"r²SCAN+rVV10": 1.6, "r²SCAN": 1.4, "PBEsol": 1.2, "LDA": 1.3, "HSE06": 1.2, "methods_agree_on_the_sign": "yes"}, "the wurtzite phase's C33, in GPa": {"r²SCAN+rVV10": -20, "r²SCAN": -19, "PBEsol": -18, "LDA": -21, "HSE06": -18, "methods_agree_on_the_sign": "yes"}}, "r²SCAN+rVV10_structure_of_the_wurtzite_phase": {"cell_A": [[9.71, 0.0, 0.0], [0.0, 11.212, 0.0], [0.0, 0.0, 10.392]], "fractional_positions": {"Zn": "0.0017 0.0007 0.9978; 0.1679 0.2482 0.9979; 0.0013 0.1660 0.2489; 0.1641 0.4142 0.2447; 0.0031 0.9990 0.4995; 0.1673 0.2410 0.5002; 0.0004 0.1662 0.7486; 0.1659 0.4144 0.7563; 0.9990 0.5006 0.0011; 0.1651 0.7528 0.9992; 0.0056 0.6670 0.2541; 0.1684 0.9202 0.2537; 0.9958 0.4994 0.5037; 0.1653 0.7581 0.5019; 0.0011 0.6660 0.7502; 0.1703 0.9197 0.7452; 0.3322 0.0014 0.9949; 0.4986 0.2494 0.9934; 0.3327 0.1648 0.2524; 0.4996 0.4077 0.2423; 0.5008 0.2411 0.5035; 0.3367 0.1668 0.7433; 0.3355 0.4985 0.0007; 0.4972 0.7542 0.9934; 0.3276 0.6693 0.2466; 0.4953 0.9251 0.2543; 0.4984 0.7601 0.5077; 0.3326 0.6676 0.7555; 0.4968 0.9223 0.7456; 0.6660 0.0008 0.9984; 0.8334 0.2483 0.9978; 0.6666 0.1645 0.2479; 0.8367 0.4107 0.2506; 0.6649 0.9998 0.4998; 0.8332 0.2481 0.5008; 0.6631 0.1700 0.7478; 0.8310 0.4159 0.7506; 0.6645 0.4951 0.9899; 0.8368 0.7528 0.9946; 0.8363 0.9229 0.2518; 0.6707 0.4949 0.5126; 0.8363 0.7522 0.5071; 0.6653 0.6644 0.7544; 0.8328 0.9190 0.7498", "Li": "0.3333 0.0021 0.4998; 0.5011 0.4141 0.7572", "In": "0.3361 0.4961 0.5031; 0.6659 0.6666 0.2492", "O": "0.0015 0.0006 0.1877; 0.1667 0.2494 0.1882; 0.9981 0.1657 0.4384; 0.1598 0.4129 0.4374; 0.9993 0.9998 0.6895; 0.1656 0.2514 0.6894; 0.0004 0.1669 0.9387; 0.1659 0.4174 0.9456; 0.9982 0.5017 0.1921; 0.1649 0.7529 0.1895; 0.0004 0.6660 0.4433; 0.1669 0.9184 0.4394; 0.0005 0.4991 0.6922; 0.1670 0.7494 0.6910; 0.0006 0.6662 0.9406; 0.1660 0.9165 0.9370; 0.3315 0.0009 0.1846; 0.5000 0.2443 0.1856; 0.3341 0.1694 0.4381; 0.5099 0.4128 0.4342; 0.3328 0.0014 0.6877; 0.5004 0.2531 0.6891; 0.3321 0.1668 0.9358; 0.4977 0.4159 0.9446; 0.3340 0.5006 0.1968; 0.4932 0.7552 0.1874; 0.3347 0.6714 0.4389; 0.5014 0.9178 0.4394; 0.3318 0.5006 0.6991; 0.4998 0.7502 0.6955; 0.3316 0.6665 0.9451; 0.5002 0.9186 0.9375; 0.6669 0.9973 0.1887; 0.8338 0.2475 0.1883; 0.6692 0.1657 0.4371; 0.8328 0.4160 0.4397; 0.6677 0.0013 0.6897; 0.8340 0.2500 0.6898; 0.6674 0.1663 0.9386; 0.8353 0.4158 0.9412; 0.6684 0.4930 0.1866; 0.8407 0.7537 0.1890; 0.6654 0.6653 0.4485; 0.8335 0.9151 0.4406; 0.6660 0.5004 0.6968; 0.8325 0.7499 0.6953; 0.6670 0.6674 0.9488; 0.8337 0.9182 0.9401"}}, "run_times": ["one phase's search with PET-MAD, and its r²SCAN+rVV10 relaxations in our DFT code, 2 runs (96 atoms): 96 to 141 s each on 8 vCPUs (Intel Xeon).", "r²SCAN+rVV10 relaxations and responses to fields and strains, for 1 phase, in our DFT code (96 atoms): 18,630 s on 16 vCPUs (Intel Xeon).", "the phases relaxed again in r²SCAN, in our DFT code, with steps from PET-MAD (96 atoms): 83 s on 8 vCPUs (AMD EPYC 9755).", "r²SCAN relaxations and responses to fields and strains, for 1 phase, in our DFT code (96 atoms): 2,552 s on 16 vCPUs (AMD EPYC).", "the phases relaxed again in PBEsol, in our DFT code, with steps from PET-MAD (96 atoms): 33 s on 8 vCPUs (AMD EPYC).", "PBEsol relaxations and responses to fields and strains, for 1 phase, in our DFT code (96 atoms): 3,257 s on 16 vCPUs (Intel Xeon).", "the phases relaxed again in LDA, in our DFT code, with steps from PET-MAD (96 atoms): 46 s on 8 vCPUs (Intel Xeon).", "LDA relaxations and responses to fields and strains, for 1 phase, in our DFT code (96 atoms): 1,944 s on 16 vCPUs (AMD EPYC).", "HSE06 relaxations and responses to fields and strains, for 1 phase, in our DFT code (96 atoms): 18,680 s on 16 vCPUs (AMD EPYC 9755)."]}